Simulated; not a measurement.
{"formula": "Dy4CrGa12", "space_group": "Im-3m", "property": "shifts of the vibrations at Γ with pressure", "method": {"name": "harmonic modes at Γ, from force constants by displacements in r²SCAN, in cells with 2% less and more volume, with the shape and atoms relaxed, in the same magnetic order", "program": "Our DFT code, with our own scripts for the modes and their slopes", "known_error": "In our only test on a metal, Sb, the slope was nearly twice the measured one, while in 14 insulators without moments, half of 62 measured slopes, all under 10 cm⁻¹ per GPa, were met within 0.4."}, "notes": ["A Grüneisen parameter is −d ln ν/d ln V, and a slope is that times the frequency over the bulk modulus, both at zero pressure and 0 K.", "In our tests, two codes' Grüneisen parameters differed by up to 0.15 for lines above 170 cm⁻¹, and mostly by up to 0.4 for those from 90 to 150, and none under 90 was compared. For a line near 90 cm⁻¹ that pressure softens fast, they were −5.9 and −4.4.", "In our tests on 20 non-magnetic metals in r²SCAN, 1.5 times the k-points along each axis changed the highest line's Grüneisen parameter by 3% or less in 18, and by 10 and 14% in the other two.", "The k-points can move a metal's low modes far: in our tests a denser mesh raised one by half in one metal, and made a large imaginary one real in another.", "Our tests of these vibrations against measurement had no crystal with a partly filled 4f shell in the core.", "The remaining notes are on the crystal's structure and ground state.", "Dy is calculated as trivalent, with its 4f electrons held in the core, so their moment and levels are left out. Its PAW file is pslibrary's, regenerated with an added f projector that was set by agreement with VASP.", "r²SCAN puts the magnetic metals Cr, Fe and Co too low in energy beside many of their compounds, so one that has been made can seem unstable, most of all where that element is among its competing phases.", "r²SCAN can give a metal moments that are too large, or that the real one lacks, and can choose the wrong order."], "caution": "Some of these results are doubtful; see the notes after them.", "structure": {"cell": {"a": 8.586}, "sites": [["Dy", "8c", 0.25, 0.25, 0.25], ["Cr", "2a", 0, 0, 0], ["Ga", "12d", 0.25, 0, 0.5], ["Ga", "12e", 0.2991, 0, 0]], "relaxed_in": "r²SCAN", "starting_structure": "a measured one from the Crystallography Open Database"}, "values": {"highest_mode_slope_cm-1_per_GPa": 6.4, "highest_mode_gruneisen_parameter": 2.11, "least_gruneisen_parameter_of_modes_from_50_cm-1": 1.4, "modes": [{"frequency_cm-1": 64, "symmetry": "T1u", "allowed_in": "infrared", "gruneisen_parameter": 1.4, "slope_cm-1_per_GPa": 1.1, "kinetic_energy_and_motion": "Dy 53%, Ga 40%"}, {"frequency_cm-1": 90, "symmetry": "T2u", "allowed_in": "neither Raman nor infrared", "gruneisen_parameter": 1.8, "slope_cm-1_per_GPa": 2.0, "kinetic_energy_and_motion": "Dy 70%, Ga 30%"}, {"frequency_cm-1": 94, "symmetry": "Eg", "allowed_in": "Raman", "gruneisen_parameter": 2.6, "slope_cm-1_per_GPa": 3.0, "kinetic_energy_and_motion": "Ga 100%"}, {"frequency_cm-1": 98, "symmetry": "A2u", "allowed_in": "neither Raman nor infrared", "gruneisen_parameter": 2.2, "slope_cm-1_per_GPa": 2.7, "kinetic_energy_and_motion": "Dy 100%"}, {"frequency_cm-1": 107, "symmetry": "A2g", "allowed_in": "neither Raman nor infrared", "gruneisen_parameter": 1.7, "slope_cm-1_per_GPa": 2.3, "kinetic_energy_and_motion": "Ga 100%"}, {"frequency_cm-1": 109, "symmetry": "T1u", "allowed_in": "infrared", "gruneisen_parameter": 2.1, "slope_cm-1_per_GPa": 2.9, "kinetic_energy_and_motion": "Ga 72%, Dy 26%"}, {"frequency_cm-1": 119, "symmetry": "T1g", "allowed_in": "neither Raman nor infrared", "gruneisen_parameter": 1.6, "slope_cm-1_per_GPa": 2.4, "kinetic_energy_and_motion": "Ga 100%"}, {"frequency_cm-1": 120, "symmetry": "Eu", "allowed_in": "neither Raman nor infrared", "gruneisen_parameter": 2.0, "slope_cm-1_per_GPa": 3.0, "kinetic_energy_and_motion": "Dy 100%"}, {"frequency_cm-1": 120, "symmetry": "T1u", "allowed_in": "infrared", "gruneisen_parameter": 1.6, "slope_cm-1_per_GPa": 2.4, "kinetic_energy_and_motion": "Ga 44%, Dy 38%, Cr 18%"}, {"frequency_cm-1": 124, "symmetry": "T2g", "allowed_in": "Raman", "gruneisen_parameter": 1.8, "slope_cm-1_per_GPa": 2.8, "kinetic_energy_and_motion": "Ga 100%"}, {"frequency_cm-1": 129, "symmetry": "T2u", "allowed_in": "neither Raman nor infrared", "gruneisen_parameter": 1.8, "slope_cm-1_per_GPa": 2.8, "kinetic_energy_and_motion": "Ga 99%"}, {"frequency_cm-1": 140, "symmetry": "A1g", "allowed_in": "Raman", "gruneisen_parameter": 2.4, "slope_cm-1_per_GPa": 4.1, "kinetic_energy_and_motion": "Ga 100%"}, {"frequency_cm-1": 151, "symmetry": "T1g", "allowed_in": "neither Raman nor infrared", "gruneisen_parameter": 1.6, "slope_cm-1_per_GPa": 3.0, "kinetic_energy_and_motion": "Ga 100%"}, {"frequency_cm-1": 164, "symmetry": "T2g", "allowed_in": "Raman", "gruneisen_parameter": 1.9, "slope_cm-1_per_GPa": 3.8, "kinetic_energy_and_motion": "Ga 100%"}, {"frequency_cm-1": 167, "symmetry": "T1u", "allowed_in": "infrared", "gruneisen_parameter": 1.6, "slope_cm-1_per_GPa": 3.4, "kinetic_energy_and_motion": "Ga 88%"}, {"frequency_cm-1": 171, "symmetry": "T2u", "allowed_in": "neither Raman nor infrared", "gruneisen_parameter": 1.8, "slope_cm-1_per_GPa": 3.8, "kinetic_energy_and_motion": "Ga 71%, Dy 29%"}, {"frequency_cm-1": 178, "symmetry": "Eg", "allowed_in": "Raman", "gruneisen_parameter": 2.03, "slope_cm-1_per_GPa": 4.5, "kinetic_energy_and_motion": "Ga 100%"}, {"frequency_cm-1": 182, "symmetry": "T1u", "allowed_in": "infrared", "gruneisen_parameter": 1.7, "slope_cm-1_per_GPa": 3.9, "kinetic_energy_and_motion": "Ga 69%, Dy 29%"}, {"frequency_cm-1": 244, "symmetry": "T1u", "allowed_in": "infrared", "gruneisen_parameter": 2.11, "slope_cm-1_per_GPa": 6.4, "kinetic_energy_and_motion": "Cr 66%, Ga 34%"}], "bulk_modulus_GPa": 80}, "ground_state": {"method": "r²SCAN", "program": "our DFT code", "energy_above_hull_meV_per_atom": 19, "magnetic_order_without_4f_moments": "ferromagnetic", "kind_of_order_is_decided_in_this_method": false}, "notes_on_the_results": {"notes": ["If it's really a metal, free electrons largely hide the infrared lines.", "A separate calculation of its harmonic spectrum, by frozen waves, found no imaginary mode at its own wavevectors.", "The remaining notes are on the crystal's structure and ground state.", "The magnetic order is undecided, since the lowest states are too close to rank with confidence."]}, "run_times": {"this_property": ["Our DFT code, r²SCAN relaxation in a fixed cell, 3 runs (17 atoms, 7×7×7 k-mesh, spin-polarised, 3 steps): 25 to 31 s each on 16 vCPUs (AMD EPYC), summing to 86 s.", "Our DFT code, r²SCAN finite-difference Γ-point phonons with their ground state, 3 runs (17 atoms, 7×7×7 k-mesh, spin-polarised): 10 to 13 min each on 16 vCPUs (Intel Xeon), summing to 35 min.", "Together these used 9.8 vCPU-hours."]}}